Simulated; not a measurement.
{"formula": "BaY2MgO5", "space_group": "Immm", "property": "Seebeck coefficient against doping and temperature", "of": {"carriers": "holes"}, "method": {"name": "Boltzmann equation at a constant relaxation time, on r²SCAN's bands with spin–orbit coupling", "program": "The DFT code and BoltzTraP2 26.3.1", "known_error": "In our only tests with gaps over 1 eV in r²SCAN, on three oxides and TiCoSb, whose gaps reach 2.2 eV, it fell short of all 14 measured coefficients, typically by a third."}, "notes": ["BoltzTraP2 interpolated the bands from 232 k-points that symmetry leaves distinct, and misses further points near the edges by about 1 meV.", "Each mass is that of one parabolic band with as many holes and the same conductivity or Seebeck coefficient.", "The values without an axis are for grains of all orientations side by side.", "While one sign of carrier conducts, the coefficient depends on how the relaxation time changes with energy, and not on its length. The second set of values has scattering in proportion to the density of states, which in doped crystals missed measurements by more, nearly always falling short, and sometimes had the wrong sign.", "Doping only moves the Fermi level in the static crystal's bands, which is crude at 10²¹ per cm³. Phonon drag and polarons are left out, and whether the crystal can be so doped or so heated isn't calculated.", "The remaining notes are on the crystal's structure and ground state.", "The gap in r²SCAN is typically 20 to 30% too narrow, by our tests."], "caution": "Some of these results are doubtful; see the notes after them.", "values": {"net_doping_per_cm3": [1e+18, 1e+19, 1e+20, 1e+21], "seebeck_coefficient_microvolt_per_K": {"300 K": [750, 552, 354, 160], "600 K": [814, 616, 418, 221], "900 K": [852, 654, 456, 258]}, "seebeck_coefficient_with_scattering_by_density_of_states_microvolt_per_K": {"300 K": [708, 510, 316, 144], "600 K": [790, 591, 393, 199], "900 K": [826, 628, 430, 232]}, "seebeck_coefficient_by_axis_microvolt_per_K": {"a": {"300 K": [719, 521, 324, 140], "600 K": [830, 632, 434, 247], "900 K": [893, 695, 497, 303]}, "b": {"300 K": [753, 554, 356, 160], "600 K": [810, 611, 413, 215], "900 K": [842, 644, 445, 247]}, "c": {"300 K": [766, 568, 370, 176], "600 K": [846, 648, 450, 256], "900 K": [895, 697, 499, 303]}}, "conductivity_over_relaxation_time_1e18_per_ohm_m_s": {"300 K": [0.013, 0.13, 1.3, 12], "600 K": [0.01, 0.1, 1.0, 9.8], "900 K": [0.0088, 0.087, 0.87, 8.4]}, "conductivity_over_relaxation_time_by_axis_1e18_per_ohm_m_s": {"a": {"300 K": [0.0037, 0.036, 0.36, 2.8], "600 K": [0.0028, 0.028, 0.27, 2.6], "900 K": [0.0027, 0.027, 0.27, 2.7]}, "b": {"300 K": [0.032, 0.32, 3.2, 30], "600 K": [0.026, 0.26, 2.6, 24], "900 K": [0.021, 0.21, 2.1, 20]}, "c": {"300 K": [0.0024, 0.024, 0.24, 2.3], "600 K": [0.0024, 0.024, 0.24, 2.4], "900 K": [0.0024, 0.024, 0.24, 2.4]}}, "fermi_level_below_the_valence_band_top_eV": {"300 K": [-0.16, -0.1, -0.04, 0.03], "600 K": [-0.38, -0.26, -0.14, -0.01], "900 K": [-0.61, -0.44, -0.26, -0.07]}, "conductivity_mass_in_electron_masses": {"300 K": [2.2, 2.2, 2.3, 2.4], "600 K": [2.7, 2.7, 2.7, 2.9], "900 K": [3.2, 3.2, 3.2, 3.3]}, "seebeck_mass_in_electron_masses": {"300 K": [7.3, 7.3, 7.3, 6.7], "600 K": [6.0, 6.0, 6.0, 5.7], "900 K": [5.4, 5.4, 5.3, 5.2]}, "highest_power_factor_over_relaxation_time_1e10_W_per_m_K2_s": {"300 K": 30, "600 K": 48, "900 K": 56}, "doping_at_that_power_factor_per_cm3": {"300 K": 8e+20, "600 K": 1e+21, "900 K": 1e+21}, "seebeck_coefficient_at_that_power_factor_microvolt_per_K": {"300 K": 179, "600 K": 221, "900 K": 258}, "gap_of_these_bands_eV": 3.48}, "structure": {"cell": {"a": 3.769, "b": 5.78, "c": 11.361}, "sites": [["Ba", "2a", 0, 0, 0], ["Y", "4j", 0.5, 0, 0.2953], ["Mg", "2c", 0.5, 0.5, 0], ["O", "2d", 0.5, 0, 0.5], ["O", "8l", 0, 0.2398, 0.3514]], "relaxed_in": "r²SCAN", "starting_structure": "a calculated one, made by putting other elements into a structure from the Materials Project or the Crystallography Open Database and relaxing it with the learned potential PET-OMat"}, "ground_state": {"method": "r²SCAN", "program": "dft", "energy_above_hull_meV_per_atom": 21, "magnetic_order": "none"}, "notes_on_the_results": {"notes": ["The bands have a gap of 3.48 eV, against a gap of 3.48 eV without spin–orbit coupling.", "Within 0.3 eV of their top, the valence bands have maxima at the zone-boundary point k = (0, 0, 1) (one valley), at a point near k = (0.3, 0, 0.72) (2 valleys, 0.01 eV lower), at a point near k = (0.17, 0, 1) (2 valleys, 0.10 eV lower), at Γ (one valley, 0.11 eV lower) and further off at other points. Here k is in the reciprocal axes of the conventional cell. Valleys with a barrier of under 15 meV between them count as one.", "The highest power factor is sought among the dopings of 10¹⁷ to 10²¹ per cm³ that give the coefficient the carriers' own sign, and leave the Fermi level within 0.5 eV of the gap. At 600 and 900 K it is still rising at one of those limits."]}, "run_times": {"this_property": ["r²SCAN+SOC single point with band energies, 3 runs (9 atoms, 64 k-points): from 9 s (bands at 65 k-points) to 69 s (bands at 179 k-points) on 16 vCPUs, summing to 91 s.", "BoltzTraP2, band interpolation and Boltzmann transport (9 atoms, 8 bands, 232 irreducible k-points): 8 s on 4 vCPUs (AMD EPYC).", "BoltzTraP2, band interpolation and search for valleys (9 atoms, 8 bands, 232 irreducible k-points): 4 s on 4 vCPUs (AMD EPYC).", "Together these used 25 vCPU-minutes."]}}